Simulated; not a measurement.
{"material": "amorphous Ta₀.₇Ca₀.₃O₁.₄₉N₀.₃₇ on GaN", "family": "amorphous insulators on GaN and silicon carbide", "design": {"channel": "GaN", "host": "Ta", "guest": "Ca", "share": 0.3, "nitrogen": 0.2}, "what": "one periodic stack of amorphous Ta₀.₇Ca₀.₃O₁.₄₉N₀.₃₇ and GaN(0001), with two interfaces", "formula": "Ca11Ga120Ta26H18N136O61", "method": "Quenched from the melt with the learned potential PET-MAD, and partly relaxed in r²SCAN with the channel's inner planes held. The barriers use this stack's line-up, HSE06 edges for the channel, and dielectric-dependent PBE0 edges for the vibrating glass. The channel is two mirrored halves, whose backs are capped with hydrogen and face each other across a gap.", "check_against_measurements": {"summary": "Barriers for holes were compared with 18 photoemission values from three groups, mostly of simple oxides on GaN. A change of insulator within one group's values was 0.63 eV off, against 1.03 eV for predicting no change, but among the metal oxides alone it was hardly better than predicting no change. Barriers for electrons failed the same check (1.6 eV off, no better than no change), and oxynitrides, the interface's own dipole and the other properties are unchecked.", "properties": {"barrier for holes": {"bar": "missed, with an error in a change of 0.63 eV, where 0.5 was allowed and predicting no change gives 1.03", "least_change_taken_as_resolved": "0.65 eV"}}, "failed": {"barrier for electrons": "an error in a change of 1.63 eV, against a bar of 0.50 and 1.60 for predicting no change"}}, "known_limit": "Against 12 measured cases on GaN and SiC, ten of this method's conduction edges were within about 0.8 eV, as often high as low. MgO's was about 3 eV too low, and that of an oxide of Al and Ti 1.5 eV too high. So a change in the barrier for electrons between insulators was no better than predicting none.", "caveats": ["By our own rule, a cell is partly crystallised if its cations' strongest Bragg peak is over half a perfect crystal's. Glassy ones have 0.15 to 0.4 of it, and some lie between.", "The hybrid's gaps of these glasses can miss those of real films by about 2 eV either way. Silica's is 9.9 eV against a measured 8.9 (Afanas'ev and Stesmans, 2000), and MgO's barriers on GaN are 2.3 eV for holes and 0.1 for electrons, against a measured 1.2 and 2.8 (Supardan and colleagues, 2019)."], "against_photoemission": "This very pair wasn't compared. In the check's Ta₂O₅ on GaN, the insulator's conduction edge over the channel's valence edge is 0.78 eV above one group's measured value, and the barrier for holes is 0.44 eV above one group's measured value. Nitrogen moves the valence edge, and this design may miss by another amount.", "quench_ps": 13.8, "partly_crystallised": false, "strongest_bragg_peak_of_the_cations": 0.308, "barriers_ev": {"electrons": 0.973, "holes": 0.478}, "r2scan_gap_at_one_k_point_ev": 2.018, "largest_force_left_ev_angstrom": 0.088, "structure_from_learned_potential": {"lattice_angstrom": [[9.567, 5.524, 0.0], [-9.567, 5.524, 0.0], [0.0, 0.0, 46.852]], "sites_fractional": [["Ga", 0.0068, 0.5029, 0.5979], ["Ga", 0.1718, 0.8355, 0.5982], ["Ga", 0.0028, 0.0005, 0.6002], ["Ga", 0.173, 0.3323, 0.6003], ["Ga", 0.3382, 0.6685, 0.5988], ["Ga", 0.3361, 0.1659, 0.5979], ["Ga", 0.5044, 0.4982, 0.5988], ["Ga", 0.6739, 0.8361, 0.6001], ["Ga", 0.5072, 0.002, 0.6001], ["Ga", 0.6699, 0.3322, 0.5985], ["Ga", 0.8372, 0.6654, 0.5982], ["Ga", 0.8367, 0.1674, 0.5987], ["N", 0.1715, 0.6686, 0.5848], ["N", 0.3391, 0.0005, 0.585], ["N", 0.1696, 0.1658, 0.585], ["N", 0.3376, 0.501, 0.5862], ["N", 0.5057, 0.8343, 0.5863], ["N", 0.503, 0.3315, 0.5848], ["N", 0.6698, 0.6673, 0.5859], ["N", 0.8381, 0.0019, 0.5851], ["N", 0.6707, 0.167, 0.5847], ["N", 0.8377, 0.498, 0.5844], ["N", 0.0039, 0.8346, 0.5857], ["N", 0.0066, 0.3348, 0.5865], ["Ga", 0.1673, 0.667, 0.5432], ["Ga", 0.3345, 0.0002, 0.5435], ["Ga", 0.1667, 0.1663, 0.5436], ["Ga", 0.3336, 0.4998, 0.544], ["Ga", 0.5012, 0.834, 0.5441], ["Ga", 0.5004, 0.3329, 0.5433], ["Ga", 0.6669, 0.667, 0.5438], ["Ga", 0.834, 0.0002, 0.5437], ["Ga", 0.6669, 0.1666, 0.5434], ["Ga", 0.8337, 0.4994, 0.5432], ["Ga", 0.0007, 0.8341, 0.5437], ["Ga", 0.0009, 0.3332, 0.5439], ["N", 0.0, 0.5, 0.5298], ["N", 0.1667, 0.8333, 0.5298], ["N", 0.0, 0.0, 0.5298], ["N", 0.1667, 0.3333, 0.5298], ["N", 0.3333, 0.6667, 0.5298], ["N", 0.3333, 0.1667, 0.5298], ["N", 0.5, 0.5, 0.5298], ["N", 0.6667, 0.8333, 0.5298], ["N", 0.5, 0.0, 0.5298], ["N", 0.6667, 0.3333, 0.5298], ["N", 0.8333, 0.6667, 0.5298], ["N", 0.8333, 0.1667, 0.5298], ["Ga", 0.0, 0.5, 0.488], ["Ga", 0.1667, 0.8333, 0.488], ["Ga", 0.0, 0.0, 0.488], ["Ga", 0.1667, 0.3333, 0.488], ["Ga", 0.3333, 0.6667, 0.488], ["Ga", 0.3333, 0.1667, 0.488], ["Ga", 0.5, 0.5, 0.488], ["Ga", 0.6667, 0.8333, 0.488], ["Ga", 0.5, 0.0, 0.488], ["Ga", 0.6667, 0.3333, 0.488], ["Ga", 0.8333, 0.6667, 0.488], ["Ga", 0.8333, 0.1667, 0.488], ["N", 0.1667, 0.6667, 0.4743], ["N", 0.3333, 1.0, 0.4743], ["N", 0.1667, 0.1667, 0.4743], ["N", 0.3333, 0.5, 0.4743], ["N", 0.5, 0.8333, 0.4743], ["N", 0.5, 0.3333, 0.4743], ["N", 0.6667, 0.6667, 0.4743], ["N", 0.8333, 1.0, 0.4743], ["N", 0.6667, 0.1667, 0.4743], ["N", 0.8333, 0.5, 0.4743], ["N", 0.0, 0.8333, 0.4743], ["N", 1.0, 0.3333, 0.4743], ["Ga", 0.1667, 0.6667, 0.4326], ["Ga", 0.3333, 1.0, 0.4326], ["Ga", 0.1667, 0.1667, 0.4326], ["Ga", 0.3333, 0.5, 0.4326], ["Ga", 0.5, 0.8333, 0.4326], ["Ga", 0.5, 0.3333, 0.4326], ["Ga", 0.6667, 0.6667, 0.4326], ["Ga", 0.8333, 1.0, 0.4326], ["Ga", 0.6667, 0.1667, 0.4326], ["Ga", 0.8333, 0.5, 0.4326], ["Ga", 0.0, 0.8333, 0.4326], ["Ga", 1.0, 0.3333, 0.4326], ["N", 0.0, 0.5, 0.4189], ["N", 0.1667, 0.8333, 0.4189], ["N", 0.0, 0.0, 0.4189], ["N", 0.1667, 0.3333, 0.4189], ["N", 0.3333, 0.6667, 0.4189], ["N", 0.3333, 0.1667, 0.4189], ["N", 0.5, 0.5, 0.4189], ["N", 0.6667, 0.8333, 0.4189], ["N", 0.5, 0.0, 0.4189], ["N", 0.6667, 0.3333, 0.4189], ["N", 0.8333, 0.6667, 0.4189], ["N", 0.8333, 0.1667, 0.4189], ["Ga", 0.0, 0.5, 0.3771], ["Ga", 0.1667, 0.8333, 0.3771], ["Ga", 0.0, 0.0, 0.3771], ["Ga", 0.1667, 0.3333, 0.3771], ["Ga", 0.3333, 0.6667, 0.3771], ["Ga", 0.3333, 0.1667, 0.3771], ["Ga", 0.5, 0.5, 0.3771], ["Ga", 0.6667, 0.8333, 0.3771], ["Ga", 0.5, 0.0, 0.3771], ["Ga", 0.6667, 0.3333, 0.3771], ["Ga", 0.8333, 0.6667, 0.3771], ["Ga", 0.8333, 0.1667, 0.3771], ["N", 0.1667, 0.6667, 0.3635], ["N", 0.3333, 1.0, 0.3635], ["N", 0.1667, 0.1667, 0.3635], ["N", 0.3333, 0.5, 0.3635], ["N", 0.5, 0.8333, 0.3635], ["N", 0.5, 0.3333, 0.3635], ["N", 0.6667, 0.6667, 0.3635], ["N", 0.8333, 1.0, 0.3635], ["N", 0.6667, 0.1667, 0.3635], ["N", 0.8333, 0.5, 0.3635], ["N", 0.0, 0.8333, 0.3635], ["N", 1.0, 0.3333, 0.3635], ["H", 0.3333, 1.0, 0.3417], ["H", 0.1667, 0.1667, 0.3417], ["H", 0.3333, 0.5, 0.3417], ["H", 0.5, 0.8333, 0.3417], ["H", 0.6667, 0.6667, 0.3417], ["H", 0.6667, 0.1667, 0.3417], ["H", 0.8333, 0.5, 0.3417], ["H", 0.0, 0.8333, 0.3417], ["H", 1.0, 0.3333, 0.3417], ["Ga", 0.994, 0.4989, 0.9999], ["Ga", 0.1624, 0.835, 0.9976], ["Ga", 0.9928, 0.9975, 0.0025], ["Ga", 0.1621, 0.3349, 0.9997], ["Ga", 0.3316, 0.6666, 0.9993], ["Ga", 0.3286, 0.1648, 0.0005], ["Ga", 0.4918, 0.4983, 0.0003], ["Ga", 0.6658, 0.8364, 0.9994], ["Ga", 0.496, 0.9968, 0.9976], ["Ga", 0.6605, 0.3331, 0.9997], ["Ga", 0.8285, 0.6636, 0.0034], ["Ga", 0.8306, 0.1659, 1.0], ["N", 0.1629, 0.6672, 0.0118], ["N", 0.3311, 0.9982, 0.0127], ["N", 0.1623, 0.1669, 0.0132], ["N", 0.3281, 0.4998, 0.0144], ["N", 0.4977, 0.8337, 0.0134], ["N", 0.4958, 0.3332, 0.0139], ["N", 0.6608, 0.6665, 0.0129], ["N", 0.827, 0.0009, 0.0151], ["N", 0.6618, 0.1659, 0.0118], ["N", 0.8275, 0.4959, 0.0144], ["N", 0.9969, 0.8308, 0.015], ["N", 0.9947, 0.333, 0.0139], ["Ga", 0.1665, 0.6671, 0.0545], ["Ga", 0.3333, 0.9992, 0.0547], ["Ga", 0.1666, 0.1673, 0.0553], ["Ga", 0.3326, 0.5002, 0.0555], ["Ga", 0.4998, 0.8337, 0.0549], ["Ga", 0.4998, 0.3335, 0.0554], ["Ga", 0.6653, 0.667, 0.0554], ["Ga", 0.8321, 0.0001, 0.056], ["Ga", 0.6658, 0.1661, 0.0546], ["Ga", 0.8328, 0.4987, 0.0559], ["Ga", 0.0008, 0.8332, 0.056], ["Ga", 0.9994, 0.3332, 0.0553], ["N", 0.0, 0.5, 0.0691], ["N", 0.1667, 0.8333, 0.0691], ["N", 0.0, 0.0, 0.0691], ["N", 0.1667, 0.3333, 0.0691], ["N", 0.3333, 0.6667, 0.0691], ["N", 0.3333, 0.1667, 0.0691], ["N", 0.5, 0.5, 0.0691], ["N", 0.6667, 0.8333, 0.0691], ["N", 0.5, 0.0, 0.0691], ["N", 0.6667, 0.3333, 0.0691], ["N", 0.8333, 0.6667, 0.0691], ["N", 0.8333, 0.1667, 0.0691], ["Ga", 0.0, 0.5, 0.1109], ["Ga", 0.1667, 0.8333, 0.1109], ["Ga", 0.0, 0.0, 0.1109], ["Ga", 0.1667, 0.3333, 0.1109], ["Ga", 0.3333, 0.6667, 0.1109], ["Ga", 0.3333, 0.1667, 0.1109], ["Ga", 0.5, 0.5, 0.1109], ["Ga", 0.6667, 0.8333, 0.1109], ["Ga", 0.5, 0.0, 0.1109], ["Ga", 0.6667, 0.3333, 0.1109], ["Ga", 0.8333, 0.6667, 0.1109], ["Ga", 0.8333, 0.1667, 0.1109], ["N", 0.1667, 0.6667, 0.1245], ["N", 0.3333, 1.0, 0.1245], ["N", 0.1667, 0.1667, 0.1245], ["N", 0.3333, 0.5, 0.1245], ["N", 0.5, 0.8333, 0.1245], ["N", 0.5, 0.3333, 0.1245], ["N", 0.6667, 0.6667, 0.1245], ["N", 0.8333, 1.0, 0.1245], ["N", 0.6667, 0.1667, 0.1245], ["N", 0.8333, 0.5, 0.1245], ["N", 0.0, 0.8333, 0.1245], ["N", 1.0, 0.3333, 0.1245], ["Ga", 0.1667, 0.6667, 0.1663], ["Ga", 0.3333, 1.0, 0.1663], ["Ga", 0.1667, 0.1667, 0.1663], ["Ga", 0.3333, 0.5, 0.1663], ["Ga", 0.5, 0.8333, 0.1663], ["Ga", 0.5, 0.3333, 0.1663], ["Ga", 0.6667, 0.6667, 0.1663], ["Ga", 0.8333, 1.0, 0.1663], ["Ga", 0.6667, 0.1667, 0.1663], ["Ga", 0.8333, 0.5, 0.1663], ["Ga", 0.0, 0.8333, 0.1663], ["Ga", 1.0, 0.3333, 0.1663], ["N", 0.0, 0.5, 0.18], ["N", 0.1667, 0.8333, 0.18], ["N", 0.0, 0.0, 0.18], ["N", 0.1667, 0.3333, 0.18], ["N", 0.3333, 0.6667, 0.18], ["N", 0.3333, 0.1667, 0.18], ["N", 0.5, 0.5, 0.18], ["N", 0.6667, 0.8333, 0.18], ["N", 0.5, 0.0, 0.18], ["N", 0.6667, 0.3333, 0.18], ["N", 0.8333, 0.6667, 0.18], ["N", 0.8333, 0.1667, 0.18], ["Ga", 0.0, 0.5, 0.2217], ["Ga", 0.1667, 0.8333, 0.2217], ["Ga", 0.0, 0.0, 0.2217], ["Ga", 0.1667, 0.3333, 0.2217], ["Ga", 0.3333, 0.6667, 0.2217], ["Ga", 0.3333, 0.1667, 0.2217], ["Ga", 0.5, 0.5, 0.2217], ["Ga", 0.6667, 0.8333, 0.2217], ["Ga", 0.5, 0.0, 0.2217], ["Ga", 0.6667, 0.3333, 0.2217], ["Ga", 0.8333, 0.6667, 0.2217], ["Ga", 0.8333, 0.1667, 0.2217], ["N", 0.1667, 0.6667, 0.2354], ["N", 0.3333, 1.0, 0.2354], ["N", 0.1667, 0.1667, 0.2354], ["N", 0.3333, 0.5, 0.2354], ["N", 0.5, 0.8333, 0.2354], ["N", 0.5, 0.3333, 0.2354], ["N", 0.6667, 0.6667, 0.2354], ["N", 0.8333, 1.0, 0.2354], ["N", 0.6667, 0.1667, 0.2354], ["N", 0.8333, 0.5, 0.2354], ["N", 0.0, 0.8333, 0.2354], ["N", 1.0, 0.3333, 0.2354], ["H", 0.3333, 1.0, 0.2572], ["H", 0.1667, 0.1667, 0.2572], ["H", 0.3333, 0.5, 0.2572], ["H", 0.5, 0.8333, 0.2572], ["H", 0.6667, 0.6667, 0.2572], ["H", 0.6667, 0.1667, 0.2572], ["H", 0.8333, 0.5, 0.2572], ["H", 0.0, 0.8333, 0.2572], ["H", 1.0, 0.3333, 0.2572], ["O", 0.7079, 0.8561, 0.6389], ["N", 0.6246, 0.3419, 0.7399], ["O", 0.2116, 0.0324, 0.6881], ["O", 0.3194, 0.6714, 0.6384], ["O", 0.8998, 0.9659, 0.8536], ["N", 0.9424, 0.9268, 0.9101], ["Ta", 0.5337, 0.373, 0.667], ["Ta", 0.0029, 0.3509, 0.9356], ["N", 0.6853, 0.3387, 0.6396], ["Ta", 0.2875, 0.6977, 0.7773], ["O", 0.4624, 0.83, 0.787], ["N", 0.944, 0.961, 0.9642], ["Ta", 0.9689, 0.8208, 0.9439], ["O", 0.6425, 0.4691, 0.9148], ["N", 0.153, 0.3678, 0.96], ["N", 0.3061, 0.8469, 0.6882], ["O", 0.897, 0.1202, 0.8062], ["Ta", 0.8082, 0.5001, 0.9326], ["O", 0.0236, 0.527, 0.6392], ["Ta", 0.6352, 0.3471, 0.7813], ["O", 0.1889, 0.3117, 0.6391], ["O", 0.302, 0.4785, 0.8597], ["O", 0.4656, 0.3444, 0.7848], ["Ca", 0.6414, 0.1469, 0.92], ["O", 0.6515, 0.171, 0.871], ["Ta", 0.8088, 0.3864, 0.7307], ["O", 0.6718, 0.8618, 0.9593], ["Ta", 0.1857, 0.8378, 0.8395], ["N", 0.8325, 0.8455, 0.6952], ["N", 0.9925, 0.3639, 0.8485], ["Ca", 0.957, 0.7432, 0.7786], ["O", 0.6481, 0.348, 0.9593], ["O", 0.3449, 0.1767, 0.9612], ["O", 0.1732, 0.1912, 0.822], ["O", 0.9527, 0.4736, 0.9603], ["O", 0.0184, 0.4342, 0.744], ["O", 0.9474, 0.1849, 0.9115], ["O", 0.7199, 0.0386, 0.6864], ["O", 0.2229, 0.5307, 0.798], ["Ta", 0.467, 0.3162, 0.9358], ["Ta", 0.5272, 0.1817, 0.8471], ["Ca", 0.9843, 0.3574, 0.7977], ["O", 0.0174, 0.1431, 0.6876], ["O", 0.6854, 0.9587, 0.9115], ["O", 0.3258, 0.5981, 0.7452], ["Ta", 0.3185, 0.5047, 0.9358], ["O", 0.0432, 0.9946, 0.7759], ["Ca", 0.293, 0.9652, 0.9211], ["O", 0.1798, 0.5338, 0.6892], ["N", 0.1392, 0.8529, 0.958], ["O", 0.5091, 0.4664, 0.6372], ["O", 0.3236, 0.1491, 0.6387], ["O", 0.6453, 0.9216, 0.84], ["Ta", 0.158, 0.16, 0.6618], ["Ta", 0.7096, 0.7937, 0.8345], ["O", 0.9175, 0.6691, 0.9116], ["Ta", 0.8509, 0.0122, 0.9344], ["Ta", 0.9518, 0.8401, 0.8746], ["O", 0.3286, 0.0493, 0.7416], ["Ca", 0.3513, 0.4148, 0.8158], ["O", 0.78, 0.5149, 0.7928], ["O", 0.6041, 0.1943, 0.8106], ["O", 0.3591, 0.3722, 0.9133], ["N", 0.0075, 0.0158, 0.6406], ["O", 0.2054, 0.756, 0.7467], ["O", 0.4612, 0.1831, 0.9103], ["Ca", 0.8417, 0.1376, 0.863], ["O", 0.3717, 0.3248, 0.6877], ["Ta", 0.8458, 0.4917, 0.6578], ["O", 0.4975, 0.9794, 0.9575], ["Ta", 0.6865, 0.1634, 0.6645], ["O", 0.7652, 0.6992, 0.8651], ["N", 0.0319, 0.8624, 0.8318], ["O", 0.7808, 0.2724, 0.7667], ["O", 0.2075, 0.6864, 0.8564], ["N", 0.8137, 0.339, 0.6905], ["O", 0.8207, 0.1648, 0.6383], ["Ca", 0.3867, 0.2734, 0.736], ["O", 0.8708, 0.5861, 0.7355], ["O", 0.1773, 0.7587, 0.8024], ["O", 0.8445, 0.1657, 0.9595], ["O", 0.8475, 0.6369, 0.6361], ["O", 0.028, 0.8457, 0.729], ["Ta", 0.1966, 0.6796, 0.6632], ["N", 0.7064, 0.5243, 0.6851], ["Ta", 0.8678, 0.6933, 0.7021], ["Ta", 0.5017, 0.8245, 0.9353], ["O", 0.3607, 0.003, 0.8441], ["O", 0.8384, 0.365, 0.9148], ["O", 0.7904, 0.8234, 0.7995], ["O", 0.0066, 0.6725, 0.6823], ["O", 0.5356, 0.6358, 0.8355], ["Ta", 0.3565, 0.0077, 0.661], ["O", 0.1344, 0.8572, 0.8811], ["O", 0.512, 0.179, 0.681], ["O", 0.4682, 0.6612, 0.9098], ["O", 0.4213, 0.8786, 0.9056], ["N", 0.5156, 0.025, 0.6404], ["Ta", 0.2185, 0.8973, 0.721], ["O", 0.4582, 0.473, 0.961], ["N", 0.3621, 0.6717, 0.9592], ["O", 0.1825, 0.2963, 0.7343], ["N", 0.1505, 0.4802, 0.9106], ["Ca", 0.0136, 0.046, 0.7302], ["Ta", 0.8361, 0.97, 0.6665], ["Ta", 0.1467, 0.4928, 0.8676], ["O", 0.8291, 0.6472, 0.963], ["Ca", 0.4465, 0.7729, 0.8664], ["O", 0.5047, 0.3323, 0.8512], ["Ta", 0.1765, 0.4573, 0.7258], ["Ca", 0.6691, 0.0328, 0.7924], ["O", 0.2051, 0.8435, 0.6379], ["Ta", 0.0125, 0.0376, 0.8122], ["Ca", 0.5252, 0.5133, 0.8779]]}, "structure_after_r2scan": {"lattice_angstrom": [[9.567, 5.524, 0.0], [-9.567, 5.524, 0.0], [0.0, 0.0, 46.852]], "sites_fractional": [["Ga", 0.0068, 0.5033, 0.5981], ["Ga", 0.1715, 0.8354, 0.5982], ["Ga", 0.0022, 0.0009, 0.6001], ["Ga", 0.1727, 0.3323, 0.6003], ["Ga", 0.3379, 0.6686, 0.599], ["Ga", 0.3352, 0.1657, 0.5978], ["Ga", 0.5041, 0.498, 0.599], ["Ga", 0.6737, 0.836, 0.6002], ["Ga", 0.5066, 0.0021, 0.6001], ["Ga", 0.6699, 0.3328, 0.5988], ["Ga", 0.8373, 0.6656, 0.598], ["Ga", 0.8356, 0.1677, 0.5988], ["N", 0.1716, 0.6687, 0.5848], ["N", 0.3386, 0.0007, 0.5849], ["N", 0.1692, 0.1662, 0.5849], ["N", 0.3375, 0.5011, 0.5863], ["N", 0.5055, 0.8343, 0.5863], ["N", 0.5028, 0.3315, 0.5849], ["N", 0.6697, 0.6672, 0.5859], ["N", 0.8374, 0.0024, 0.5852], ["N", 0.6703, 0.1676, 0.5847], ["N", 0.838, 0.4982, 0.5844], ["N", 0.004, 0.8351, 0.5857], ["N", 0.0063, 0.335, 0.5865], ["Ga", 0.1673, 0.6671, 0.5433], ["Ga", 0.3345, 0.0003, 0.5435], ["Ga", 0.1666, 0.1664, 0.5436], ["Ga", 0.3337, 0.4999, 0.5441], ["Ga", 0.5012, 0.834, 0.5442], ["Ga", 0.5005, 0.3329, 0.5434], ["Ga", 0.6669, 0.6671, 0.5439], ["Ga", 0.834, 0.0003, 0.5438], ["Ga", 0.6668, 0.1667, 0.5435], ["Ga", 0.8337, 0.4994, 0.5432], ["Ga", 0.0007, 0.8342, 0.5438], ["Ga", 0.0009, 0.3333, 0.544], ["N", 0.0, 0.5, 0.5298], ["N", 0.1667, 0.8333, 0.5298], ["N", 0.0, 0.0, 0.5298], ["N", 0.1667, 0.3333, 0.5298], ["N", 0.3333, 0.6667, 0.5298], ["N", 0.3333, 0.1667, 0.5298], ["N", 0.5, 0.5, 0.5298], ["N", 0.6667, 0.8333, 0.5298], ["N", 0.5, 0.0, 0.5298], ["N", 0.6667, 0.3333, 0.5298], ["N", 0.8333, 0.6667, 0.5298], ["N", 0.8333, 0.1667, 0.5298], ["Ga", 0.0, 0.5, 0.488], ["Ga", 0.1667, 0.8333, 0.488], ["Ga", 0.0, 0.0, 0.488], ["Ga", 0.1667, 0.3333, 0.488], ["Ga", 0.3333, 0.6667, 0.488], ["Ga", 0.3333, 0.1667, 0.488], ["Ga", 0.5, 0.5, 0.488], ["Ga", 0.6667, 0.8333, 0.488], ["Ga", 0.5, 0.0, 0.488], ["Ga", 0.6667, 0.3333, 0.488], ["Ga", 0.8333, 0.6667, 0.488], ["Ga", 0.8333, 0.1667, 0.488], ["N", 0.1667, 0.6667, 0.4743], ["N", 0.3333, 1.0, 0.4743], ["N", 0.1667, 0.1667, 0.4743], ["N", 0.3333, 0.5, 0.4743], ["N", 0.5, 0.8333, 0.4743], ["N", 0.5, 0.3333, 0.4743], ["N", 0.6667, 0.6667, 0.4743], ["N", 0.8333, 1.0, 0.4743], ["N", 0.6667, 0.1667, 0.4743], ["N", 0.8333, 0.5, 0.4743], ["N", 0.0, 0.8333, 0.4743], ["N", 1.0, 0.3333, 0.4743], ["Ga", 0.1667, 0.6667, 0.4326], ["Ga", 0.3333, 1.0, 0.4326], ["Ga", 0.1667, 0.1667, 0.4326], ["Ga", 0.3333, 0.5, 0.4326], ["Ga", 0.5, 0.8333, 0.4326], ["Ga", 0.5, 0.3333, 0.4326], ["Ga", 0.6667, 0.6667, 0.4326], ["Ga", 0.8333, 1.0, 0.4326], ["Ga", 0.6667, 0.1667, 0.4326], ["Ga", 0.8333, 0.5, 0.4326], ["Ga", 0.0, 0.8333, 0.4326], ["Ga", 1.0, 0.3333, 0.4326], ["N", 0.0, 0.5, 0.4189], ["N", 0.1667, 0.8333, 0.4189], ["N", 0.0, 0.0, 0.4189], ["N", 0.1667, 0.3333, 0.4189], ["N", 0.3333, 0.6667, 0.4189], ["N", 0.3333, 0.1667, 0.4189], ["N", 0.5, 0.5, 0.4189], ["N", 0.6667, 0.8333, 0.4189], ["N", 0.5, 0.0, 0.4189], ["N", 0.6667, 0.3333, 0.4189], ["N", 0.8333, 0.6667, 0.4189], ["N", 0.8333, 0.1667, 0.4189], ["Ga", 0.0, 0.5, 0.3771], ["Ga", 0.1667, 0.8333, 0.3771], ["Ga", 0.0, 0.0, 0.3771], ["Ga", 0.1667, 0.3333, 0.3771], ["Ga", 0.3333, 0.6667, 0.3771], ["Ga", 0.3333, 0.1667, 0.3771], ["Ga", 0.5, 0.5, 0.3771], ["Ga", 0.6667, 0.8333, 0.3771], ["Ga", 0.5, 0.0, 0.3771], ["Ga", 0.6667, 0.3333, 0.3771], ["Ga", 0.8333, 0.6667, 0.3771], ["Ga", 0.8333, 0.1667, 0.3771], ["N", 0.1667, 0.6667, 0.3635], ["N", 0.3333, 1.0, 0.3635], ["N", 0.1667, 0.1667, 0.3635], ["N", 0.3333, 0.5, 0.3635], ["N", 0.5, 0.8333, 0.3635], ["N", 0.5, 0.3333, 0.3635], ["N", 0.6667, 0.6667, 0.3635], ["N", 0.8333, 1.0, 0.3635], ["N", 0.6667, 0.1667, 0.3635], ["N", 0.8333, 0.5, 0.3635], ["N", 0.0, 0.8333, 0.3635], ["N", 1.0, 0.3333, 0.3635], ["H", 0.3333, 1.0, 0.3417], ["H", 0.1667, 0.1667, 0.3417], ["H", 0.3333, 0.5, 0.3417], ["H", 0.5, 0.8333, 0.3417], ["H", 0.6667, 0.6667, 0.3417], ["H", 0.6667, 0.1667, 0.3417], ["H", 0.8333, 0.5, 0.3417], ["H", 0.0, 0.8333, 0.3417], ["H", 1.0, 0.3333, 0.3417], ["Ga", 0.9942, 0.4994, 0.9999], ["Ga", 0.1627, 0.835, 0.9975], ["Ga", 0.9938, 0.9987, 0.0024], ["Ga", 0.1626, 0.3358, 0.9996], ["Ga", 0.3328, 0.6671, 0.9991], ["Ga", 0.3293, 0.1647, 0.0001], ["Ga", 0.4918, 0.4977, 0.0002], ["Ga", 0.6664, 0.8372, 0.9993], ["Ga", 0.4962, 0.9965, 0.9973], ["Ga", 0.6606, 0.3331, 0.9995], ["Ga", 0.8286, 0.6639, 0.0034], ["Ga", 0.8312, 0.1667, 0.9999], ["N", 0.1637, 0.6672, 0.0118], ["N", 0.3316, 0.9983, 0.0126], ["N", 0.1638, 0.168, 0.0131], ["N", 0.3288, 0.5002, 0.0144], ["N", 0.4989, 0.8345, 0.0133], ["N", 0.4962, 0.333, 0.0138], ["N", 0.6609, 0.6667, 0.0128], ["N", 0.8276, 0.0017, 0.015], ["N", 0.662, 0.166, 0.0117], ["N", 0.8273, 0.496, 0.0143], ["N", 0.997, 0.8314, 0.0149], ["N", 0.9951, 0.3337, 0.0139], ["Ga", 0.1666, 0.6672, 0.0544], ["Ga", 0.3334, 0.9992, 0.0546], ["Ga", 0.1669, 0.1676, 0.0552], ["Ga", 0.3326, 0.5002, 0.0554], ["Ga", 0.4999, 0.8338, 0.0549], ["Ga", 0.4997, 0.3334, 0.0553], ["Ga", 0.6651, 0.667, 0.0553], ["Ga", 0.832, 0.0002, 0.0559], ["Ga", 0.6656, 0.166, 0.0545], ["Ga", 0.8326, 0.4987, 0.0558], ["Ga", 0.0008, 0.8333, 0.0559], ["Ga", 0.9995, 0.3333, 0.0553], ["N", 0.0, 0.5, 0.0691], ["N", 0.1667, 0.8333, 0.0691], ["N", 0.0, 0.0, 0.0691], ["N", 0.1667, 0.3333, 0.0691], ["N", 0.3333, 0.6667, 0.0691], ["N", 0.3333, 0.1667, 0.0691], ["N", 0.5, 0.5, 0.0691], ["N", 0.6667, 0.8333, 0.0691], ["N", 0.5, 0.0, 0.0691], ["N", 0.6667, 0.3333, 0.0691], ["N", 0.8333, 0.6667, 0.0691], ["N", 0.8333, 0.1667, 0.0691], ["Ga", 0.0, 0.5, 0.1109], ["Ga", 0.1667, 0.8333, 0.1109], ["Ga", 0.0, 0.0, 0.1109], ["Ga", 0.1667, 0.3333, 0.1109], ["Ga", 0.3333, 0.6667, 0.1109], ["Ga", 0.3333, 0.1667, 0.1109], ["Ga", 0.5, 0.5, 0.1109], ["Ga", 0.6667, 0.8333, 0.1109], ["Ga", 0.5, 0.0, 0.1109], ["Ga", 0.6667, 0.3333, 0.1109], ["Ga", 0.8333, 0.6667, 0.1109], ["Ga", 0.8333, 0.1667, 0.1109], ["N", 0.1667, 0.6667, 0.1245], ["N", 0.3333, 1.0, 0.1245], ["N", 0.1667, 0.1667, 0.1245], ["N", 0.3333, 0.5, 0.1245], ["N", 0.5, 0.8333, 0.1245], ["N", 0.5, 0.3333, 0.1245], ["N", 0.6667, 0.6667, 0.1245], ["N", 0.8333, 1.0, 0.1245], ["N", 0.6667, 0.1667, 0.1245], ["N", 0.8333, 0.5, 0.1245], ["N", 0.0, 0.8333, 0.1245], ["N", 1.0, 0.3333, 0.1245], ["Ga", 0.1667, 0.6667, 0.1663], ["Ga", 0.3333, 1.0, 0.1663], ["Ga", 0.1667, 0.1667, 0.1663], ["Ga", 0.3333, 0.5, 0.1663], ["Ga", 0.5, 0.8333, 0.1663], ["Ga", 0.5, 0.3333, 0.1663], ["Ga", 0.6667, 0.6667, 0.1663], ["Ga", 0.8333, 1.0, 0.1663], ["Ga", 0.6667, 0.1667, 0.1663], ["Ga", 0.8333, 0.5, 0.1663], ["Ga", 0.0, 0.8333, 0.1663], ["Ga", 1.0, 0.3333, 0.1663], ["N", 0.0, 0.5, 0.18], ["N", 0.1667, 0.8333, 0.18], ["N", 0.0, 0.0, 0.18], ["N", 0.1667, 0.3333, 0.18], ["N", 0.3333, 0.6667, 0.18], ["N", 0.3333, 0.1667, 0.18], ["N", 0.5, 0.5, 0.18], ["N", 0.6667, 0.8333, 0.18], ["N", 0.5, 0.0, 0.18], ["N", 0.6667, 0.3333, 0.18], ["N", 0.8333, 0.6667, 0.18], ["N", 0.8333, 0.1667, 0.18], ["Ga", 0.0, 0.5, 0.2217], ["Ga", 0.1667, 0.8333, 0.2217], ["Ga", 0.0, 0.0, 0.2217], ["Ga", 0.1667, 0.3333, 0.2217], ["Ga", 0.3333, 0.6667, 0.2217], ["Ga", 0.3333, 0.1667, 0.2217], ["Ga", 0.5, 0.5, 0.2217], ["Ga", 0.6667, 0.8333, 0.2217], ["Ga", 0.5, 0.0, 0.2217], ["Ga", 0.6667, 0.3333, 0.2217], ["Ga", 0.8333, 0.6667, 0.2217], ["Ga", 0.8333, 0.1667, 0.2217], ["N", 0.1667, 0.6667, 0.2354], ["N", 0.3333, 1.0, 0.2354], ["N", 0.1667, 0.1667, 0.2354], ["N", 0.3333, 0.5, 0.2354], ["N", 0.5, 0.8333, 0.2354], ["N", 0.5, 0.3333, 0.2354], ["N", 0.6667, 0.6667, 0.2354], ["N", 0.8333, 1.0, 0.2354], ["N", 0.6667, 0.1667, 0.2354], ["N", 0.8333, 0.5, 0.2354], ["N", 0.0, 0.8333, 0.2354], ["N", 1.0, 0.3333, 0.2354], ["H", 0.3333, 1.0, 0.2572], ["H", 0.1667, 0.1667, 0.2572], ["H", 0.3333, 0.5, 0.2572], ["H", 0.5, 0.8333, 0.2572], ["H", 0.6667, 0.6667, 0.2572], ["H", 0.6667, 0.1667, 0.2572], ["H", 0.8333, 0.5, 0.2572], ["H", 0.0, 0.8333, 0.2572], ["H", 1.0, 0.3333, 0.2572], ["O", 0.7069, 0.8561, 0.6388], ["N", 0.6243, 0.3401, 0.7405], ["O", 0.2084, 0.0323, 0.6877], ["O", 0.3185, 0.6724, 0.6385], ["O", 0.8973, 0.9647, 0.854], ["N", 0.9404, 0.9287, 0.91], ["Ta", 0.5336, 0.3735, 0.6672], ["Ta", 0.0034, 0.3547, 0.9355], ["N", 0.6853, 0.3402, 0.6399], ["Ta", 0.2873, 0.6997, 0.7781], ["O", 0.4632, 0.8299, 0.7874], ["N", 0.9479, 0.9648, 0.9639], ["Ta", 0.9701, 0.8233, 0.9443], ["O", 0.6413, 0.4683, 0.9149], ["N", 0.1527, 0.3664, 0.9599], ["N", 0.3045, 0.8487, 0.688], ["O", 0.8934, 0.1186, 0.8076], ["Ta", 0.8079, 0.5024, 0.9328], ["O", 0.0238, 0.5281, 0.6392], ["Ta", 0.6366, 0.3474, 0.7823], ["O", 0.1876, 0.3109, 0.6389], ["O", 0.2984, 0.4777, 0.8598], ["O", 0.4692, 0.3501, 0.7849], ["Ca", 0.6432, 0.1502, 0.9207], ["O", 0.6551, 0.1763, 0.8717], ["Ta", 0.8084, 0.386, 0.7315], ["O", 0.6743, 0.8632, 0.9592], ["Ta", 0.1865, 0.84, 0.8401], ["N", 0.8327, 0.8446, 0.6953], ["N", 0.9906, 0.3652, 0.8492], ["Ca", 0.9507, 0.7438, 0.7797], ["O", 0.6476, 0.3461, 0.9589], ["O", 0.3456, 0.1726, 0.9608], ["O", 0.1735, 0.1947, 0.8209], ["O", 0.953, 0.4758, 0.9605], ["O", 0.0162, 0.4343, 0.7448], ["O", 0.9484, 0.1881, 0.9116], ["O", 0.7162, 0.0349, 0.6861], ["O", 0.2214, 0.5324, 0.7986], ["Ta", 0.4662, 0.3152, 0.9355], ["Ta", 0.5256, 0.1847, 0.8491], ["Ca", 0.9838, 0.3562, 0.799], ["O", 0.0121, 0.1397, 0.6873], ["O", 0.6874, 0.9621, 0.9116], ["O", 0.3222, 0.5961, 0.7458], ["Ta", 0.3164, 0.503, 0.9361], ["O", 0.0346, 0.9934, 0.7762], ["Ca", 0.2966, 0.9638, 0.9219], ["O", 0.1778, 0.5358, 0.6897], ["N", 0.1369, 0.847, 0.9578], ["O", 0.5084, 0.4653, 0.6372], ["O", 0.3197, 0.1481, 0.6384], ["O", 0.6448, 0.9254, 0.8401], ["Ta", 0.155, 0.1592, 0.6619], ["Ta", 0.711, 0.7979, 0.8352], ["O", 0.9141, 0.6717, 0.9112], ["Ta", 0.8523, 0.0162, 0.9343], ["Ta", 0.9505, 0.8378, 0.8756], ["O", 0.3232, 0.053, 0.7415], ["Ca", 0.3536, 0.4193, 0.8164], ["O", 0.7818, 0.5155, 0.793], ["O", 0.601, 0.197, 0.8124], ["O", 0.3587, 0.3726, 0.9134], ["N", 0.005, 0.0153, 0.6404], ["O", 0.21, 0.7593, 0.7467], ["O", 0.4599, 0.1834, 0.9092], ["Ca", 0.8403, 0.1378, 0.8633], ["O", 0.3734, 0.3268, 0.688], ["Ta", 0.8456, 0.4932, 0.6578], ["O", 0.4966, 0.9785, 0.9572], ["Ta", 0.686, 0.1635, 0.6651], ["O", 0.7655, 0.698, 0.8649], ["N", 0.0328, 0.8669, 0.8323], ["O", 0.7772, 0.2703, 0.7682], ["O", 0.2049, 0.6858, 0.8563], ["N", 0.8109, 0.3369, 0.6911], ["O", 0.8179, 0.1681, 0.6382], ["Ca", 0.3882, 0.28, 0.7368], ["O", 0.8692, 0.5857, 0.7358], ["O", 0.1796, 0.7643, 0.8026], ["O", 0.8441, 0.1684, 0.9595], ["O", 0.8494, 0.6376, 0.6357], ["O", 0.0271, 0.8443, 0.7292], ["Ta", 0.1958, 0.6797, 0.6636], ["N", 0.7077, 0.5256, 0.6849], ["Ta", 0.868, 0.6928, 0.7025], ["Ta", 0.5042, 0.8235, 0.9349], ["O", 0.3633, 0.0028, 0.8444], ["O", 0.8403, 0.3692, 0.9147], ["O", 0.7839, 0.8163, 0.7998], ["O", 0.006, 0.6721, 0.6822], ["O", 0.5342, 0.6418, 0.8373], ["Ta", 0.354, 0.0077, 0.6608], ["O", 0.1342, 0.8566, 0.8814], ["O", 0.5114, 0.179, 0.6806], ["O", 0.4706, 0.6618, 0.9099], ["O", 0.4232, 0.8776, 0.9053], ["N", 0.514, 0.0276, 0.6401], ["Ta", 0.2171, 0.898, 0.7213], ["O", 0.4576, 0.469, 0.9611], ["N", 0.3653, 0.6719, 0.9592], ["O", 0.1802, 0.2962, 0.7338], ["N", 0.1536, 0.4837, 0.9113], ["Ca", 0.0164, 0.0457, 0.73], ["Ta", 0.8337, 0.9677, 0.667], ["Ta", 0.1452, 0.4938, 0.8681], ["O", 0.8294, 0.648, 0.9631], ["Ca", 0.4444, 0.7727, 0.8654], ["O", 0.5019, 0.3352, 0.8512], ["Ta", 0.1737, 0.4574, 0.7262], ["Ca", 0.666, 0.0361, 0.7937], ["O", 0.2043, 0.844, 0.6377], ["Ta", 0.0121, 0.0384, 0.813], ["Ca", 0.5255, 0.5163, 0.8783]]}, "definitions": "The barrier for holes is the channel's valence edge less the insulator's, and that for electrons is the insulator's conduction edge less the channel's. By our own rule, the glass's valence edge passes over one filled level for every 20 anions, which in oxides usually puts it 0.2 to 0.7 eV under the highest, and with nitrogen can put it further. Its conduction edge passes over up to as many empty levels that are spread over fewer than ten atoms.", "run_times": ["r²SCAN and HSE06 on the channel's crystal (4 atoms): 11 s on 16 vCPUs (Intel Xeon).", "melt, quench and vibrations of the glass with PET-MAD, 6 runs (103 atoms): 727 to 2,045 s each on 4 vCPUs (AMD EPYC, Intel Xeon).", "r²SCAN relaxation of the glass in the DFT code, 6 runs (103 atoms): 327 to 917 s each on 16 vCPUs (Intel Xeon).", "levels of the glass in the DFT code, once with HSE06 and twice with dielectric-dependent PBE0, 6 runs (103 atoms): 311 to 1,018 s each on 16 vCPUs (Intel Xeon).", "melt and quench of the insulator on the channel with PET-MAD, 10 runs (282 atoms): 662 to 3,129 s each on 16 vCPUs (AMD EPYC, Intel Xeon).", "r²SCAN relaxation of the stack in the DFT code, 10 runs (372 atoms): 605 to 873 s each on 16 vCPUs (Intel Xeon)."]}